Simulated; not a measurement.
{"material": "Ti₃AlC₂ on ZnO(000-1)", "family": "contacts to zinc oxide and gallium oxide", "design": {"semiconductor": "ZnO", "face": "(000-1)", "contact": "Ti3AlC2"}, "name": "Ti₃AlC₂ on ZnO(000-1)", "semiconductor": "ZnO", "semiconductor_face": "(000-1)", "contact": "Ti3AlC2", "contact_structure": "MAX phase", "contact_space_group": "P6_3/mmc", "spin": "none, so any magnetic order is left out", "terminating_element": null, "segregated_element": null, "method": "Periodic cells of alternating semiconductor and contact, each with two interfaces and its own orientation of the contact, which takes the strain. The learned potential PET-MAD chose each cell's endings and arrangement. Our DFT code then relaxed all but the semiconductor's middle in r²SCAN (PAW, 480 eV). A barrier joins r²SCAN's Fermi level to the bulk's HSE06 band edges through the electrostatic potential in that middle, with spin–orbit coupling in the valence edge. It is the named face's, and the interface energy is the mean of that face's and the opposite one's. The interface energy is against the bulk semiconductor and the strained contact, whose strain energy is the learned potential's, at the chemical potentials given, which are in the middle of any range that is left free, and against the pure element for any added atoms. That with no reservoir has each cell at the potentials that favour it least, of those that the two crystals allow. A relaxation has settled once its forces are under 0.12 eV/Å and the next step promises under 0.03 eV, or once they are under 0.35 eV/Å and two steps have gained under 0.03 eV.", "check_against_measurements": {"summary": "This method failed its comparison with measurements on such contacts. Against published electron barriers of 28 contacts on ZnO and β-Ga₂O₃, it was 0.57 eV off (root mean square), and 0.28 eV too low on average. The difference between two contacts was 0.75 eV off, which is worse than the 0.25 eV of predicting none, as it makes barriers vary with the metal far more than measured ones do. Compounds and interface energies are unchecked. That comparison came before the search was made to favour stoichiometric faces, and a rerun of most of its cases was still worse than predicting none. The calculated gaps of ZnO and β-Ga₂O₃ are only 2.50 and 4.19 eV, against a measured 3.35 (as quoted in Allen's thesis, University of Canterbury, 2008) and 4.88 (as quoted by Mock et al., Physical Review B 96, 245205, 2017), so hole barriers are probably too low. So these values are this method's, and aren't known to be a real contact's.", "properties": {}}, "notes": ["on this polar face the barrier is rough, as the potential's slope in the semiconductor's middle is followed in a straight line to the face", "every interface is clean and at 0 K; the search lets the outer 3 to 4 Å of each crystal mix, which for a reactive metal can take up most or all of the contact, as that may be only 11 Å thick", "the search is short and can miss the lowest arrangement, and the barriers have no image lowering or band bending", "the k-mesh is shifted to leave out the zone's centre, so states at a band's very edge aren't sampled; a negative barrier means that the Fermi level lies in the band, and its size is rough", "VASP supplied the band edges' small steps from the k-mesh to the true extrema, and the spin–orbit shift", "in choosing the cells, any more or less O than a stoichiometric face has was priced at whichever end of the semiconductor's range of chemical potentials favours it least", "the search could add or remove outer atoms, so the element that meets the contact needn't be the one that usually ends this face"], "caution": "Some of these results are doubtful; see the notes after them.", "electron_barrier_eV": 0.06, "hole_barrier_eV": 2.44, "hse06_band_gap_eV": 2.5, "interface_energy_J_per_m2": -5.13, "interface_energy_with_no_reservoir_J_per_m2": -0.48, "values_are": "means over the cells", "cells_without_a_result": 0, "barrier_standard_error_eV": 0.27, "barrier_standard_error_is": "from the 0.27 eV by which such a contact's cells usually scatter", "chemical_potentials_against_the_elements_eV": {"Zn": -1.64, "O": -1.64, "Ti": -0.62, "Al": -1.86, "C": -0.93}, "cells": [{"contact_face": "(0001)", "contact_strains_percent": [5.5, 5.5], "area_angstrom2": 27.3, "formula": "C12Al3O28Ti21Zn24", "electron_barrier_eV": 0.06, "hole_barrier_eV": 2.44, "interface_energy_J_per_m2": -5.13, "rough_electron_barrier_at_the_opposite_face_eV": 0.08, "depth_of_the_deepest_atom_whose_bonding_differs_from_the_bulks_angstrom": 5.2, "k_mesh": [6, 6, 1], "largest_force_eV_per_angstrom": 0.112, "relaxation_settled": true, "thickest_mixed_layer_angstrom": 1.5, "contact_atoms": 36, "contact_atoms_over_3.6_angstrom_from_the_semiconductors": 17, "structure_from_the_learned_potential": {"lattice_angstrom": [[4.858, 2.805, 0.0], [-4.858, 2.805, 0.0], [-1.286, -2.755, 41.096]], "species": ["Ti", "Ti", "Ti", "C", "C", "C", "Ti", "Ti", "Ti", "O", "O", "O", "Ti", "Ti", "O", "O", "O", "Zn", "Zn", "Zn", "Zn", "Zn", "Zn", "O", "O", "O", "Zn", "Zn", "Zn", "O", "O", "O", "Zn", "Zn", "Zn", "O", "O", "O", "Zn", "Zn", "Zn", "O", "O", "O", "Zn", "Zn", "Zn", "O", "O", "O", "Zn", "Zn", "Zn", "O", "O", "O", "Zn", "Zn", "Zn", "O", "Ti", "O", "O", "O", "Ti", "Ti", "Ti", "C", "C", "C", "Ti", "Ti", "Ti", "C", "C", "C", "Ti", "Ti", "Ti", "Al", "Al", "Al", "Ti", "Ti", "Ti", "C", "C", "C"], "cartesian_positions_angstrom": [[-0.328, 5.61, -15.475], [1.282, 2.816, -15.42], [-1.942, 2.82, -15.452], [2.902, 3.748, -14.198], [-3.57, 3.756, -14.197], [-0.315, 3.736, -14.165], [1.251, 4.787, -13.142], [-1.885, 4.704, -13.138], [-0.389, 1.816, -13.154], [-0.339, 5.736, -11.889], [-3.205, 5.384, -11.694], [2.75, 5.452, -11.805], [3.017, 3.673, -10.567], [-3.338, 3.742, -10.409], [-0.167, 6.974, -9.659], [-2.127, 4.83, -9.506], [1.852, 4.824, -9.562], [-1.226, 4.826, -7.724], [-0.531, 2.104, -7.816], [1.416, 4.122, -7.759], [-1.612, 2.805, -5.603], [-0.018, 0.005, -5.633], [1.625, 2.827, -5.622], [1.611, 0.942, -4.982], [-1.618, 0.946, -4.884], [-0.001, 3.747, -4.892], [1.619, 0.935, -2.929], [-1.619, 0.935, -2.929], [0.0, 3.74, -2.929], [-1.619, 2.805, -2.296], [0.0, 0.0, -2.296], [1.619, 2.805, -2.296], [-1.619, 2.805, -0.316], [0.0, 0.0, -0.316], [1.619, 2.805, -0.316], [1.619, 0.935, 0.316], [-1.619, 0.935, 0.316], [0.0, 3.74, 0.316], [1.619, 0.935, 2.296], [-1.619, 0.935, 2.296], [0.0, 3.74, 2.296], [-1.619, 2.805, 2.929], [0.0, 0.0, 2.929], [1.619, 2.805, 2.929], [-1.621, 2.772, 4.898], [-0.024, 0.008, 4.9], [1.64, 2.814, 4.899], [1.618, 0.931, 5.5], [-1.62, 0.931, 5.615], [-0.002, 3.734, 5.501], [-0.009, 3.731, 7.445], [1.625, 0.929, 7.443], [3.235, 3.719, 7.619], [1.576, 2.779, 8.15], [-1.621, 2.838, 8.151], [-4.82, 2.779, 8.14], [1.069, 2.474, 10.071], [-4.317, 2.5, 10.067], [-1.63, 3.048, 10.152], [3.246, 2.352, 10.615], [3.247, 3.647, 11.912], [-0.22, 0.227, 13.002], [1.857, 3.038, 12.994], [-1.612, 2.663, 13.083], [-0.1, 1.928, 14.265], [3.247, 1.871, 14.25], [-3.135, 1.934, 14.261], [1.622, 0.998, 15.318], [0.009, 3.802, 15.318], [-1.615, 0.994, 15.384], [0.014, 0.051, 16.572], [1.615, 2.857, 16.568], [-1.616, 2.878, 16.606], [3.243, 1.93, 17.866], [0.006, 1.931, 17.866], [-3.236, 1.931, 17.867], [0.006, 3.799, 18.87], [1.621, 0.996, 18.871], [-1.616, 0.993, 18.868], [0.001, 0.061, 21.119], [1.622, 2.866, 21.12], [-1.618, 2.864, 21.12], [0.007, 3.802, 23.367], [1.62, 0.992, 23.366], [-1.611, 0.99, 23.365], [3.242, 1.928, 24.375], [0.004, 1.928, 24.375], [-3.233, 1.927, 24.375]]}, "structure_relaxed_in_r2scan": {"lattice_angstrom": [[4.858, 2.805, 0.0], [-4.858, 2.805, 0.0], [-1.279, -2.786, 41.119]], "species": ["Ti", "Ti", "Ti", "C", "C", "C", "Ti", "Ti", "Ti", "O", "O", "O", "Ti", "Ti", "O", "O", "O", "Zn", "Zn", "Zn", "Zn", "Zn", "Zn", "O", "O", "O", "Zn", "Zn", "Zn", "O", "O", "O", "Zn", "Zn", "Zn", "O", "O", "O", "Zn", "Zn", "Zn", "O", "O", "O", "Zn", "Zn", "Zn", "O", "O", "O", "Zn", "Zn", "Zn", "O", "O", "O", "Zn", "Zn", "Zn", "O", "Ti", "O", "O", "O", "Ti", "Ti", "Ti", "C", "C", "C", "Ti", "Ti", "Ti", "C", "C", "C", "Ti", "Ti", "Ti", "Al", "Al", "Al", "Ti", "Ti", "Ti", "C", "C", "C"], "cartesian_positions_angstrom": [[-0.334, 5.64, -15.497], [1.274, 2.84, -15.439], [-1.957, 2.847, -15.464], [2.889, 3.777, -14.221], [-3.578, 3.784, -14.21], [-0.328, 3.764, -14.166], [1.247, 4.819, -13.177], [-1.899, 4.759, -13.184], [-0.4, 1.827, -13.182], [-0.352, 5.795, -11.903], [-3.161, 5.327, -11.67], [2.705, 5.37, -11.789], [3.026, 3.657, -10.583], [-3.318, 3.729, -10.384], [-0.15, 6.974, -9.632], [-2.092, 4.798, -9.498], [1.843, 4.805, -9.548], [-1.343, 4.77, -7.65], [-0.461, 2.086, -7.792], [1.374, 4.301, -7.691], [-1.607, 2.785, -5.615], [0.008, -0.03, -5.627], [1.632, 2.802, -5.631], [1.624, 0.926, -4.945], [-1.6, 0.924, -4.889], [0.008, 3.714, -4.877], [1.619, 0.935, -2.929], [-1.619, 0.935, -2.929], [0.0, 3.74, -2.929], [-1.619, 2.805, -2.296], [0.0, 0.0, -2.296], [1.619, 2.805, -2.296], [-1.619, 2.805, -0.316], [0.0, 0.0, -0.316], [1.619, 2.805, -0.316], [1.619, 0.935, 0.316], [-1.619, 0.935, 0.316], [0.0, 3.74, 0.316], [1.619, 0.935, 2.296], [-1.619, 0.935, 2.296], [0.0, 3.74, 2.296], [-1.619, 2.805, 2.929], [0.0, 0.0, 2.929], [1.619, 2.805, 2.929], [-1.62, 2.775, 4.903], [-0.024, 0.012, 4.905], [1.64, 2.817, 4.904], [1.62, 0.933, 5.492], [-1.621, 0.933, 5.608], [-0.002, 3.738, 5.494], [-0.01, 3.733, 7.447], [1.627, 0.929, 7.444], [3.236, 3.731, 7.637], [1.58, 2.78, 8.128], [-1.621, 2.843, 8.139], [-4.822, 2.78, 8.121], [1.084, 2.542, 10.048], [-4.336, 2.579, 10.048], [-1.636, 3.117, 10.147], [3.251, 2.407, 10.585], [3.244, 3.646, 11.955], [-0.222, 0.204, 13.003], [1.85, 3.009, 12.999], [-1.616, 2.605, 13.068], [-0.079, 1.914, 14.275], [3.242, 1.879, 14.274], [-3.154, 1.915, 14.274], [1.623, 0.984, 15.314], [0.003, 3.789, 15.314], [-1.617, 0.981, 15.384], [0.007, 0.043, 16.576], [1.618, 2.848, 16.576], [-1.616, 2.862, 16.603], [3.242, 1.916, 17.87], [0.004, 1.922, 17.872], [-3.237, 1.922, 17.871], [0.009, 3.796, 18.883], [1.616, 0.991, 18.883], [-1.617, 0.984, 18.886], [0.003, 0.06, 21.122], [1.621, 2.864, 21.124], [-1.618, 2.864, 21.123], [0.007, 3.803, 23.36], [1.614, 0.992, 23.362], [-1.612, 0.984, 23.359], [3.239, 1.922, 24.374], [-0.001, 1.925, 24.376], [-3.231, 1.922, 24.377]]}}], "notes_on_the_results": {"notes": ["in cell 1 one or more of the contact's atoms have at least four O neighbours, as in their oxide, which the mixed layer's thickness can miss; the barrier is that of this reacted interface", "in cell 1 the two interfaces together hold much more O than the semiconductor's formula gives, as the search could add and remove atoms; a real contact with less O to draw on could have another barrier", "at electron barriers under 0.37 eV the Fermi level is inside r²SCAN's own conduction band, whose electrons may hold the barrier up", "in its cell the two crystals have mixed, so the interface isn't abrupt: the barrier there is that of the mixed layer found, and not of the contact's own crystal and face, and the interface energy includes the heat of that reaction, as far as this thin cell and short search let it go", "the search could add or remove atoms at the chemical potentials given, as if from a reservoir, and the interface energy includes what that gained; had the two crystals been their only source, with pure elements left over, the same cells would give −0.48 J/m², or less if those elements reacted in turn"]}, "run_times": ["structure search with the learned potential PET-MAD, 3 runs (88 to 289 atoms): 664 to 1,506 s each on 16 vCPUs (AMD EPYC, Intel Xeon).", "r²SCAN relaxation in our DFT code (88 atoms): 91 s on 16 vCPUs (AMD EPYC).", "r²SCAN single point in our DFT code (88 atoms): 637 s on 16 vCPUs (Intel Xeon)."]}